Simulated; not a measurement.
{"material": "amorphous Ge₀.₇Si₀.₃O₁.₇₁N₀.₁₉ on 4H-SiC", "family": "amorphous insulators on GaN and silicon carbide", "design": {"channel": "4H-SiC", "host": "Ge", "guest": "Si", "share": 0.3, "nitrogen": 0.1}, "what": "one cell of amorphous Ge₀.₇Si₀.₃O₁.₇₁N₀.₁₉", "formula": "Ge28N8O68Si12", "method": "Quenched from the melt with the learned potential PET-MAD, which also gave the vibrations, and relaxed with its cell in r²SCAN (our DFT code). The gap with vibrations is from one snapshot, so its difference from the gap at rest is noisy. A gap is at Γ. It passes over one filled level for every 20 anions, and up to as many empty ones that are spread over fewer than ten atoms. The optical permittivity is from r²SCAN in VASP.", "check_against_measurements": {"summary": "Barriers for holes were compared with 18 photoemission values from three groups, mostly of simple oxides on GaN. A change of insulator within one group's values was 0.63 eV off, against 1.03 eV for predicting no change, but among the metal oxides alone it was hardly better than predicting no change. Barriers for electrons failed the same check (1.6 eV off, no better than no change), and oxynitrides, the interface's own dipole and the other properties are unchecked.", "properties": {"barrier for holes": {"bar": "missed, with an error in a change of 0.63 eV, where 0.5 was allowed and predicting no change gives 1.03", "least_change_taken_as_resolved": "0.65 eV"}}, "failed": {"barrier for electrons": "an error in a change of 1.63 eV, against a bar of 0.50 and 1.60 for predicting no change"}}, "known_limit": "Against 12 measured cases on GaN and SiC, ten of this method's conduction edges were within about 0.8 eV, as often high as low. MgO's was about 3 eV too low, and that of an oxide of Al and Ti 1.5 eV too high. So a change in the barrier for electrons between insulators was no better than predicting none.", "caveats": ["By our own rule, a cell is partly crystallised if its cations' strongest Bragg peak is over half a perfect crystal's. Glassy ones have 0.15 to 0.4 of it, and some lie between.", "The hybrid's gaps of these glasses can miss those of real films by about 2 eV either way. Silica's is 9.9 eV against a measured 8.9 (Afanas'ev and Stesmans, 2000), and MgO's barriers on GaN are 2.3 eV for holes and 0.1 for electrons, against a measured 1.2 and 2.8 (Supardan and colleagues, 2019)."], "quench_ps": 14.4, "partly_crystallised": false, "density_g_cm3": 3.33, "optical_permittivity_zz": 2.62, "gap_ev": {"r2scan": 3.04, "hse06": 4.128, "dielectric_dependent_pbe0": 6.173, "dielectric_dependent_pbe0_with_vibrations": 6.057}, "cations": {"Ge": {"anions_around": 4.107, "median_bond_angstrom": 1.768}, "Si": {"anions_around": 4.0, "median_bond_angstrom": 1.633}}, "largest_force_left_ev_angstrom": 0.041, "structure_from_learned_potential": {"lattice_angstrom": [[12.144, 0.0, 0.0], [0.0, 12.144, 0.0], [0.0, 0.0, 12.144]], "sites_fractional": [["O", 0.5781, 0.2286, 0.487], ["N", 0.1947, 0.691, 0.9198], ["O", 0.8069, 0.8696, 0.5541], ["O", 0.2757, 0.1486, 0.3242], ["Ge", 0.1359, 0.5198, 0.4605], ["O", 0.2022, 0.9596, 0.4492], ["O", 0.4664, 0.9872, 0.0142], ["Ge", 0.9282, 0.6458, 0.1126], ["Si", 0.7169, 0.183, 0.9741], ["Ge", 0.4751, 0.598, 0.7521], ["O", 0.9042, 0.9739, 0.7098], ["Ge", 0.6614, 0.6084, 0.1238], ["Ge", 0.1335, 0.6944, 0.6454], ["O", 0.462, 0.7108, 0.4016], ["Ge", 0.573, 0.3085, 0.3692], ["O", 0.0785, 0.824, 0.6119], ["Ge", 0.947, 0.1947, 0.8453], ["Si", 0.9803, 0.6953, 0.3559], ["Ge", 0.0788, 0.9021, 0.4893], ["Ge", 0.8138, 0.2794, 0.3624], ["O", 0.7264, 0.2858, 0.6493], ["O", 0.7616, 0.1511, 0.3163], ["O", 0.6815, 0.3071, 0.9332], ["O", 0.8901, 0.2861, 0.4831], ["Ge", 0.2801, 0.1681, 0.0278], ["Si", 0.6972, 0.7607, 0.9783], ["O", 0.3871, 0.1847, 0.1278], ["N", 0.5841, 0.0788, 0.6722], ["O", 0.4725, 0.8665, 0.5959], ["O", 0.4071, 0.0626, 0.4933], ["O", 0.2069, 0.5221, 0.0738], ["Ge", 0.0534, 0.7309, 0.8854], ["O", 0.703, 0.3741, 0.3592], ["O", 0.1476, 0.4791, 0.8686], ["O", 0.7853, 0.6971, 0.0762], ["N", 0.8133, 0.636, 0.6585], ["Si", 0.4919, 0.6892, 0.274], ["Ge", 0.3023, 0.7509, 0.8383], ["N", 0.2214, 0.3045, 0.0043], ["O", 0.6457, 0.7187, 0.5213], ["O", 0.5664, 0.9112, 0.3894], ["O", 0.0325, 0.6101, 0.5585], ["O", 0.1103, 0.3863, 0.5133], ["O", 0.6172, 0.634, 0.2549], ["O", 0.5191, 0.9337, 0.8312], ["Ge", 0.3891, 0.9865, 0.8821], ["O", 0.676, 0.4737, 0.0875], ["O", 0.8361, 0.1573, 0.9248], ["O", 0.2073, 0.1714, 0.5479], ["O", 0.408, 0.5941, 0.2281], ["N", 0.0105, 0.6295, 0.9909], ["O", 0.6182, 0.0095, 0.2111], ["Si", 0.664, 0.1357, 0.2236], ["Ge", 0.5361, 0.8057, 0.4839], ["O", 0.0359, 0.0858, 0.8773], ["O", 0.9313, 0.196, 0.7023], ["Si", 0.3277, 0.0957, 0.2116], ["N", 0.9374, 0.4177, 0.6916], ["O", 0.2251, 0.0688, 0.1249], ["O", 0.8972, 0.523, 0.1779], ["O", 0.9744, 0.9985, 0.5027], ["Ge", 0.7862, 0.7303, 0.5395], ["Ge", 0.7377, 0.6085, 0.7863], ["O", 0.9582, 0.7272, 0.2253], ["Ge", 0.4683, 0.0144, 0.6167], ["O", 0.8707, 0.3616, 0.047], ["O", 0.7838, 0.0878, 0.5519], ["O", 0.0532, 0.5796, 0.356], ["N", 0.197, 0.2643, 0.7425], ["O", 0.5949, 0.6839, 0.0195], ["O", 0.0556, 0.7977, 0.3936], ["O", 0.9068, 0.3207, 0.2624], ["O", 0.3302, 0.3743, 0.5714], ["O", 0.6066, 0.5528, 0.7796], ["Ge", 0.6627, 0.1671, 0.5913], ["Ge", 0.1523, 0.3342, 0.872], ["Ge", 0.239, 0.1153, 0.7576], ["Si", 0.5213, 0.9326, 0.2644], ["O", 0.2674, 0.5188, 0.3956], ["O", 0.6744, 0.889, 0.992], ["Ge", 0.3587, 0.4734, 0.2955], ["Si", 0.8642, 0.9875, 0.5812], ["O", 0.2856, 0.3833, 0.2103], ["Ge", 0.027, 0.9781, 0.7823], ["O", 0.5011, 0.8084, 0.2114], ["Ge", 0.9383, 0.5535, 0.6587], ["O", 0.4687, 0.408, 0.3609], ["O", 0.4396, 0.7051, 0.8401], ["O", 0.7985, 0.518, 0.8835], ["Ge", 0.2023, 0.3064, 0.5947], ["Si", 0.5807, 0.9749, 0.9443], ["O", 0.7154, 0.1737, 0.1066], ["Ge", 0.7575, 0.4179, 0.9794], ["O", 0.2595, 0.7389, 0.7012], ["N", 0.3036, 0.1105, 0.894], ["O", 0.457, 0.5991, 0.6045], ["O", 0.0157, 0.8652, 0.8747], ["O", 0.3658, 0.5006, 0.7622], ["O", 0.0129, 0.3095, 0.8967], ["O", 0.4043, 0.9949, 0.2541], ["Si", 0.1471, 0.5692, 0.9671], ["O", 0.6354, 0.093, 0.9245], ["O", 0.5629, 0.2167, 0.2583], ["O", 0.2169, 0.5778, 0.5822], ["Ge", 0.2737, 0.0849, 0.4524], ["Ge", 0.3438, 0.5087, 0.6163], ["Ge", 0.8681, 0.3055, 0.6269], ["O", 0.0681, 0.383, 0.1475], ["O", 0.3566, 0.0321, 0.7146], ["O", 0.0354, 0.6557, 0.7546], ["Si", 0.9361, 0.3947, 0.1588], ["O", 0.7421, 0.7354, 0.8571], ["O", 0.864, 0.686, 0.4243], ["O", 0.2905, 0.8829, 0.8863], ["O", 0.1462, 0.0119, 0.709], ["Si", 0.1963, 0.3932, 0.1127]]}, "structure_after_r2scan": {"lattice_angstrom": [[12.191, 0.127, -0.047], [0.127, 12.09, 0.161], [-0.047, 0.161, 12.085]], "sites_fractional": [["O", 0.5736, 0.2334, 0.4877], ["N", 0.1918, 0.6869, 0.9157], ["O", 0.7991, 0.8747, 0.5475], ["O", 0.2804, 0.154, 0.329], ["Ge", 0.1369, 0.5223, 0.4603], ["O", 0.1977, 0.9645, 0.4449], ["O", 0.4672, 0.9851, 0.0172], ["Ge", 0.9274, 0.6437, 0.1111], ["Si", 0.7146, 0.1855, 0.9744], ["Ge", 0.4768, 0.5967, 0.7511], ["O", 0.9044, 0.9723, 0.701], ["Ge", 0.6589, 0.6078, 0.1246], ["Ge", 0.1334, 0.6944, 0.6422], ["O", 0.4618, 0.7127, 0.403], ["Ge", 0.5746, 0.313, 0.3674], ["O", 0.0759, 0.8244, 0.6045], ["Ge", 0.9443, 0.1931, 0.8475], ["Si", 0.9802, 0.6998, 0.3517], ["Ge", 0.0752, 0.9046, 0.4808], ["Ge", 0.815, 0.2771, 0.3629], ["O", 0.7242, 0.288, 0.6479], ["O", 0.7611, 0.1505, 0.3185], ["O", 0.6814, 0.3121, 0.9318], ["O", 0.8912, 0.2867, 0.4838], ["Ge", 0.2813, 0.1639, 0.0289], ["Si", 0.6955, 0.7621, 0.9772], ["O", 0.3891, 0.1819, 0.128], ["N", 0.5818, 0.0834, 0.6775], ["O", 0.4821, 0.862, 0.6035], ["O", 0.4077, 0.0521, 0.4966], ["O", 0.2066, 0.5183, 0.0727], ["Ge", 0.0505, 0.7287, 0.8809], ["O", 0.7047, 0.3746, 0.3572], ["O", 0.143, 0.4767, 0.8673], ["O", 0.7833, 0.6938, 0.0749], ["N", 0.8179, 0.6414, 0.6597], ["Si", 0.4914, 0.6913, 0.2752], ["Ge", 0.3007, 0.7472, 0.8379], ["N", 0.2223, 0.3017, 0.0054], ["O", 0.6485, 0.7138, 0.5198], ["O", 0.571, 0.9095, 0.392], ["O", 0.0343, 0.609, 0.5569], ["O", 0.1126, 0.3872, 0.5133], ["O", 0.6147, 0.6303, 0.2561], ["O", 0.5223, 0.9325, 0.8353], ["Ge", 0.3896, 0.9807, 0.8844], ["O", 0.6763, 0.4739, 0.0875], ["O", 0.8329, 0.1564, 0.9253], ["O", 0.215, 0.1699, 0.5553], ["O", 0.4048, 0.6017, 0.2274], ["N", 0.0097, 0.6287, 0.9896], ["O", 0.6179, 0.0135, 0.2129], ["Si", 0.6641, 0.1387, 0.2249], ["Ge", 0.5374, 0.8032, 0.4865], ["O", 0.032, 0.0798, 0.8768], ["O", 0.9289, 0.1949, 0.7041], ["Si", 0.3292, 0.0977, 0.2174], ["N", 0.9372, 0.416, 0.6893], ["O", 0.226, 0.0709, 0.1331], ["O", 0.9, 0.5197, 0.1791], ["O", 0.9678, 0.9997, 0.4918], ["Ge", 0.7875, 0.7338, 0.5372], ["Ge", 0.7394, 0.6127, 0.7848], ["O", 0.953, 0.7288, 0.2202], ["Ge", 0.473, 0.0113, 0.6235], ["O", 0.8725, 0.3611, 0.0478], ["O", 0.7799, 0.0931, 0.5482], ["O", 0.0539, 0.5832, 0.3536], ["N", 0.1955, 0.2621, 0.7449], ["O", 0.593, 0.6872, 0.0186], ["O", 0.0558, 0.8021, 0.3844], ["O", 0.9098, 0.3141, 0.2633], ["O", 0.3319, 0.3728, 0.5748], ["O", 0.6103, 0.5551, 0.7788], ["Ge", 0.6593, 0.1697, 0.5936], ["Ge", 0.1497, 0.3313, 0.873], ["Ge", 0.2383, 0.1114, 0.7582], ["Si", 0.5244, 0.9341, 0.2669], ["O", 0.2667, 0.5206, 0.3936], ["O", 0.6781, 0.8911, 0.9955], ["Ge", 0.3574, 0.4779, 0.293], ["Si", 0.8604, 0.9895, 0.5732], ["O", 0.2885, 0.382, 0.2124], ["Ge", 0.0244, 0.9785, 0.7771], ["O", 0.5054, 0.8118, 0.2124], ["Ge", 0.9408, 0.5539, 0.6582], ["O", 0.4712, 0.4152, 0.3584], ["O", 0.4386, 0.7023, 0.838], ["O", 0.8017, 0.5209, 0.8844], ["Ge", 0.2046, 0.3067, 0.5976], ["Si", 0.5813, 0.9772, 0.9476], ["O", 0.716, 0.1767, 0.1076], ["Ge", 0.7583, 0.4195, 0.98], ["O", 0.2557, 0.7425, 0.7003], ["N", 0.3, 0.1034, 0.8971], ["O", 0.4574, 0.5977, 0.603], ["O", 0.0088, 0.8624, 0.8682], ["O", 0.3693, 0.499, 0.7642], ["O", 0.0124, 0.3041, 0.8997], ["O", 0.4056, 0.995, 0.2617], ["Si", 0.1444, 0.5658, 0.9653], ["O", 0.6308, 0.0976, 0.9287], ["O", 0.5637, 0.2223, 0.2573], ["O", 0.2194, 0.5787, 0.5813], ["Ge", 0.2757, 0.0837, 0.4562], ["Ge", 0.3465, 0.5071, 0.6176], ["Ge", 0.8656, 0.307, 0.6266], ["O", 0.0704, 0.3782, 0.1484], ["O", 0.3577, 0.0265, 0.7197], ["O", 0.035, 0.654, 0.751], ["Si", 0.9388, 0.3907, 0.1597], ["O", 0.7376, 0.7393, 0.8547], ["O", 0.8665, 0.6917, 0.4229], ["O", 0.2943, 0.8763, 0.8926], ["O", 0.1461, 0.01, 0.7088], ["Si", 0.1979, 0.3891, 0.1139]]}, "run_times": ["r²SCAN and HSE06 on the channel's crystal in our DFT code (8 atoms): 8 s on 16 vCPUs (Intel Xeon).", "melt, quench and vibrations of the glass with PET-MAD, 6 runs (116 atoms): 2,168 to 2,558 s each on 4 vCPUs (AMD EPYC).", "r²SCAN relaxation of the glass in our DFT code, 5 runs (116 atoms): 265 to 1,025 s each on 16 vCPUs (Intel Xeon).", "levels of the glass in our DFT code, once with HSE06 and twice with dielectric-dependent PBE0, 5 runs (116 atoms): 585 to 1,162 s each on 16 vCPUs (Intel Xeon).", "r²SCAN relaxation of the glass in our DFT code, with no result: 344 s on 16 vCPUs (Intel Xeon).", "melt and quench of the insulator on the channel with PET-MAD, 10 runs (287 atoms): 1,074 to 1,807 s each on 16 vCPUs (AMD EPYC, Intel Xeon).", "r²SCAN relaxation of the stack in our DFT code, 10 runs (383 atoms): 237 to 685 s each on 16 vCPUs (Intel Xeon)."]}